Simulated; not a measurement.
{"formula": "HoPdBi", "space_group": "F-43m", "property": "lattice thermal conductivity", "of": {"temperature_K": 600}, "method": {"name": "the phonons' Boltzmann equation with three-phonon, four-phonon and isotope scattering but none by electrons, and wave-like tunnelling between branches, on forces from r²SCAN", "program": "Our DFT code, phono3py 4.13 and FourPhonon 1.3, with our own scripts for the force constants", "known_error": "In our test of r²SCAN near 300 K on 44 crystals that are bonded in three dimensions, it lay typically 13% above single crystals' measured values and 50% above polycrystals', and one in ten was off by a factor of 2. None of those was a metal or a magnet, or held hydrogen."}, "notes": ["The crystal is taken as perfectly ordered, and any mixing of its elements on one kind of site, as in a solid solution, would usually lower the conductivity, and greatly if their masses differ widely.", "The conductivity is a mean over directions, for the perfect lattice as it is at 0 K, whether or not that survives to this temperature.", "The force constants were fitted to the forces in 78 randomly displaced supercells, without the long-range forces of Born charges, which need a gap.", "In r²SCAN the crystal has no gap, or one of under 0.1 eV. Heat that electrons carry, which is most of a good metal's, is left out, and so is their scattering of phonons. In our test, InAs, InSb and black phosphorus, whose calculated gaps are under 0.1 eV, came within 13% of their measured conductivities. Cu, TiC and θ-TaN came within 15% of the lattice's part in published calculations that have that scattering, but W was 4 times as high. Al was about 2 to 3.5 times as high as published even without it. TiN, HfN, TaC and NbC, which were checked for their high values, were 4 to 9 times as high as published lattice parts.", "The strongest bonds set the cubic forces' share, which says little of a loosely held atom.", "The carriers' medians are weighted by the heat that each mode carries, and that of the free path needn't be the product of the other two. These medians follow whichever modes still carry the heat, so more scattering can raise them.", "Branches are counted from the lowest at each wavevector.", "The phonons' mesh has 4,913 wavevectors, and a listed mode's share of the heat is that of all its equivalent wavevectors together. The modes nearest Γ also stand for the longer waves that the mesh misses, so their shares, and those of the lowest frequencies, depend on the mesh.", "Tunnelling between branches is in the conductivity, and is left out of the shares of the heat and of the medians.", "The grains' walls are taken to scatter every phonon.", "The 4f levels of Ho, which scatter phonons and hold heat in a real crystal, are left out.", "The heat capacity and the diffusivity too are the vibrations' alone.", "The supercells' electrons are smeared by 0.2 eV, which weakens any anomaly that comes from the Fermi surface.", "Wavevectors q are in the reciprocal axes of the conventional cell.", "The vibrations are calculated without spin–orbit coupling, which can shift them with such heavy atoms.", "Our tests of these vibrations against measurement had no crystal with a partly filled 4f shell in the core.", "The remaining notes are on the crystal's structure and ground state.", "Ho is calculated as trivalent, with its 4f electrons held in the core, so their moment and levels are left out. Its PAW file is pslibrary's, regenerated with an added f projector that was set by agreement with VASP.", "The ground state's values with spin–orbit coupling are our DFT code's without it, plus the changes that VASP finds in r²SCAN, since our DFT code can't add it with our PAW files that hold 4f electrons in the core."], "caution": "The crystal's structure or ground state is in some doubt; see the notes after the results.", "values": {"conductivity_W_per_m_K": 3.4, "isotopically_pure_conductivity_W_per_m_K": 3.4, "conductivity_in_100_nm_grains_W_per_m_K": 2.4, "frequency_below_which_heat_is_carried_in_100_nm_grains_cm-1": {"50%": 62, "90%": 111}, "percent_of_heat_by_the_lowest_three_branches_in_100_nm_grains": 79, "lattice_thermal_diffusivity_mm2_per_s": 2.0, "isochoric_heat_capacity_MJ_per_m3_K": 1.68, "heat_carriers": {"median_free_path_nm": 17, "median_speed_km_per_s": 1.8, "median_lifetime_ps": 6.5, "percent_of_heat_capacity_that_carries_half_the_heat": 2.4}, "frequency_below_which_heat_is_carried_cm-1": {"50%": 51, "90%": 105}, "percent_of_heat_by_frequency_cm-1": {"0 to 20": 21, "20 to 40": 20, "40 to 60": 18, "60 to 80": 16, "80 to 100": 13, "100 to 120": 9, "over 120": 3}, "percent_of_heat_by_branch": {"1": 24, "2": 25, "3": 35, "4": 5, "5": 3, "6": 7, "7 to 9": 1}, "modes_that_carry_the_most_heat": [{"branch": 3, "at": "q = (1/17, 1/17, 1/17)", "equivalent_wavevectors": 8, "frequency_cm-1": 19, "speed_km_per_s": 3.7, "lifetime_ps": 61, "percent_of_heat": 4.1}, {"branch": 1, "at": "q = (2/17, 0, 0)", "equivalent_wavevectors": 6, "frequency_cm-1": 12, "speed_km_per_s": 2.0, "lifetime_ps": 250, "percent_of_heat": 3.5}, {"branch": 2, "at": "q = (2/17, 0, 0)", "equivalent_wavevectors": 6, "frequency_cm-1": 12, "speed_km_per_s": 2.0, "lifetime_ps": 250, "percent_of_heat": 3.5}, {"branch": 3, "at": "q = (2/17, 0, 0)", "equivalent_wavevectors": 6, "frequency_cm-1": 21, "speed_km_per_s": 3.6, "lifetime_ps": 74, "percent_of_heat": 3.3}, {"branch": 3, "at": "q = (3/17, 1/17, 1/17)", "equivalent_wavevectors": 24, "frequency_cm-1": 35, "speed_km_per_s": 3.5, "lifetime_ps": 19, "percent_of_heat": 2.5}, {"branch": 3, "at": "q = (2/17, 2/17, 0)", "equivalent_wavevectors": 12, "frequency_cm-1": 30, "speed_km_per_s": 3.5, "lifetime_ps": 31, "percent_of_heat": 2.3}, {"branch": 2, "at": "q = (1/17, 1/17, 1/17)", "equivalent_wavevectors": 8, "frequency_cm-1": 10, "speed_km_per_s": 1.9, "lifetime_ps": 97, "percent_of_heat": 1.8}, {"branch": 1, "at": "q = (1/17, 1/17, 1/17)", "equivalent_wavevectors": 8, "frequency_cm-1": 10, "speed_km_per_s": 1.9, "lifetime_ps": 97, "percent_of_heat": 1.8}], "heat_capacity_weighted_anharmonic_linewidth_percent_of_frequency": 1.9, "cubic_forces_at_classical_thermal_displacements_percent_of_harmonic": 24, "four_phonon_percent_of_heat_carrying_phonons_scattering": 13, "tunnelling_percent_of_conductivity": 2}, "structure": {"cell": {"a": 6.65}, "sites": [["Ho", "4a", 0, 0, 0], ["Pd", "4c", 0.25, 0.25, 0.25], ["Bi", "4b", 0.5, 0.5, 0.5]], "relaxed_in": "r²SCAN", "starting_structure": "a calculated one from the Materials Project"}, "ground_state": {"method": "r²SCAN", "program": "our DFT code", "energy_above_hull_meV_per_atom": 0, "magnetic_order_without_4f_moments": "none"}, "notes_on_the_results": {"notes": ["The conductivity would be 20% higher without four-phonon scattering, and 3% lower in the relaxation-time approximation.", "Our own correction for the longest sound waves, which phono3py's mesh samples poorly, gives 9% of the conductivity.", "By the fitted force constants, the lowest optical mode at Γ is 118 cm⁻¹, with 51% of its kinetic energy on Bi and 47% on Ho; and the lowest mode of the waves that double the cell, at L, is 62 cm⁻¹, moving the atoms mostly across the wavevector, with 38% of its kinetic energy on Bi, 34% on Pd and 28% on Ho. A mode can be low because its atoms are heavy, so these shares needn't show which atom is held most loosely.", "A separate calculation of its harmonic spectrum, by frozen waves, found no imaginary mode at its own wavevectors.", "The remaining notes are on the crystal's structure and ground state.", "The ground state's bands, in r²SCAN, touch or overlap only slightly, and that functional can close a real gap."]}, "run_times": {"this_property": ["Drawing of randomly displaced supercells: 1 s on 4 vCPUs (AMD EPYC).", "Our DFT code, r²SCAN single point, 76 runs: from 11 s (24 atoms, 3×3×3 k-mesh) to 68 s (30 atoms, 80 k-points) on 16 vCPUs (AMD EPYC), summing to 30 min.", "Our DFT code, r²SCAN single point, 6 runs (18 atoms, 36 k-points): 31 to 44 s each on 4 vCPUs (AMD EPYC), summing to 3.9 min.", "phono3py and FourPhonon, phonon Boltzmann transport with three-phonon scattering and randomly sampled four-phonon processes, after a fit of force constants to given forces (3 atoms, 4,913 three-phonon q-points): 86 s on 16 vCPUs (AMD EPYC).", "Together these used 8.6 vCPU-hours."]}}